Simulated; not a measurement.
{"formula": "YNi4Au3O12", "space_group": "Im-3", "property": "plasma frequency and Fermi velocity", "method": {"name": "r²SCAN+U (U = 2.4 eV on Ni)", "program": "The DFT code and BoltzTraP2 26.3.1", "known_error": "In our tests on 28 metals, its plasma frequencies missed the measured ones by 13% in the median and were mostly too high, most of all in the magnets Fe and FeSn, at 1.7 and 2.6 times the measured."}, "notes": ["BoltzTraP2 interpolated the bands from 396 irreducible k-points. The sums over the Fermi surface are at 300 K, without spin–orbit coupling. The plasma frequency is Drude's, unscreened. All electrons are taken to have one mean free path λ, which isn't calculated. Correlations that make electrons heavier are left out.", "These figures depend on the U, and this method can leave a real Mott insulator metallic.", "These are the figures of the magnetic order that is given, and can change much with that order.", "The remaining notes are on the crystal's structure and ground state.", "r²SCAN+U can choose the wrong magnetic order, or give one to a crystal that really has none."], "caution": "The crystal's structure or ground state is in some doubt; see the notes after the results.", "structure": {"cell": {"a": 7.415}, "sites": [["Y", "2a", 0, 0, 0], ["Ni", "8c", 0.25, 0.25, 0.25], ["Au", "6b", 0, 0.5, 0.5], ["O", "24g", 0, 0.174, 0.2938]], "relaxed_in": "r²SCAN+U (U = 2.4 eV on Ni)", "starting_structure": "a calculated one from the Open Quantum Materials Database"}, "values": {"plasma_frequency_eV": 2.46, "rms_fermi_velocity_1e5_m_per_s": 3.82, "resistivity_times_mean_free_path_1e-16_ohm_m2": 33.9, "spin_polarisation_of_current_percent": 100}, "ground_state": {"method": "r²SCAN+U", "program": "dft", "energy_above_hull_meV_per_atom": 0, "magnetic_order": "ferromagnetic"}, "notes_on_the_results": {"notes": ["The mean plasma frequency is 2.46 eV for the majority spin and 0.00 eV for the minority spin, which add in squares. In these sums the two spins have 0.16 and 0.00 states per eV and atom. With one relaxation time, the current's spin polarisation is 100%, in favour of the majority spin.", "The remaining notes are on the crystal's structure and ground state.", "The Ni ions lie on a symmetry axis and, by a rough count from the net moment, may have their d level partly filled, and no run started from a Jahn–Teller distortion that alternates from ion to ion. So r²SCAN+U could have missed a gap that needs such a distortion, or an order of the orbitals or charges.", "The crystal comes out as a metal with its U, which suits insulators: a U favours moments, and an order of charges or orbitals that would open a gap can be missed."]}, "run_times": {"this_property": ["r²SCAN+U single point with band energies, 7 runs (20 atoms, 8×8×8 k-mesh, spin-polarised): from 18 s (bands at 35 k-points) to 74 s (bands at 320 k-points) on 16 vCPUs (AMD EPYC), summing to 5.4 min.", "BoltzTraP2, band interpolation and Boltzmann transport, 4 runs (20 atoms): from 4 s (10 bands, 35 irreducible k-points) to 5 s (10 bands, 396 irreducible k-points) on 4 vCPUs (AMD EPYC), summing to 18 s.", "Together these used 88 vCPU-minutes."]}}